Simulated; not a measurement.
{"property": "adsorption energy", "adsorbate": "ZrCp(NMe2)3", "adsorbate_name": "(cyclopentadienyl)tris(dimethylamido)zirconium", "adsorbate_formula": "C11H23N3Zr", "surface": "bare Cu(111)", "series": ["Adsorption of compounds of Zr on bare Cu(111), changing the ligands", "Adsorption of the compounds MCp(NMe2)3 on bare Cu(111), changing the central atom M", "Adsorption of ZrCp(NMe2)3 on the close-packed faces of bare metals, changing the metal", "Adsorption of ZrCp(NMe2)3 on the metals, nitrides and oxides that meet in selective deposition, changing the surface"], "definition": "The energy of the slab with one adsorbate, less those of the relaxed clean slab and the free adsorbate, so that a negative one means binding. It has no zero-point, thermal or spin–orbit term.", "method": "Plane-wave PAW DFT, with a dipole correction and Gaussian smearing of 0.2 eV, extrapolated to none. r²SCAN+rVV10 relaxed the slabs at a cutoff of 570 eV with a shifted 2×2 mesh, and their energies are single points with a shifted 3×3 mesh. rev-vdW-DF2 and vdW-DF2 each relaxed the lowest structure and its references again, with no search of its own (so a looser form may be lower in it) and with the slab scaled to its own lattice, at 510 eV (570 for vdW-DF2). The free adsorbate is in a box, at Γ with 0.01 eV of smearing, relaxed from a conformer that the learned potential OrbMol chose. The DFT code's cutoffs are the middle of a smooth edge, and its single points have its search for lower electronic states. The slab's runs have no spin.", "slab": "The slab was cut from the bulk crystal, with 4 atomic layers. The lowest 2 are held at the bulk's places. Its pattern was then repeated in a wider cell. Its cell has 108 Cu, and one adsorbate on one side, which is 0.67 per nm².", "search": "The learned potential PET-MAD with D3 and another learned potential proposed poses from 240 starts and 48 further moves. DFT took a few steps in 14 trials, and went on to relax 3. The search was for the whole molecule, and didn't look for its reactions, whose products may lie much lower. A further search with PET-MAD, from 80 more starts, let the molecule's ligands slip on its metal, and DFT's trials include its best whole poses. Starts were put in contact, so a barrier may lie between the gas and a structure here.", "known_errors": "Against 16 measured energies of NH₃ and small organic molecules on Cu, Ag, Au and Pt, r²SCAN+rVV10 failed our check. It missed them by 0.22 eV on average (31% of their mean), always binding too strongly, and changes between like cases by 0.22 eV (42%). The other methods' errors in the energies were 11% in rev-vdW-DF2, 34% in vdW-DF2 and 55% in RPBE (4 cases). None of those adsorbates had Zr. Against the RPA on its own structures, on Cu, Ru, Mo and TiN, r²SCAN+rVV10 bound molecules more strongly by 0.42 eV on average (44%, in 38 cases), and atoms and radicals by 0.45 eV (12%, in 17). rev-vdW-DF2 did so by 21% and 13%. In 70 random cases, two searches that were at least as thorough as this one differed by over 0.05 eV in five (by up to 1.2 eV, or about 50%), and in a sixth only one of them found a minimum with the molecule whole. So a lower structure is missed in a few per cent or more. In 25 cases, 1.3 to 2 times the area moved the energy by 0.02 eV on average (1%), and 0.19 at most. On ten metallic faces two more held layers moved CO's and O's energies by 0.06 eV on average (2%), and by 0.13 at most.", "adsorption_energy_eV": {"r²SCAN+rVV10": -1.74, "rev-vdW-DF2": -1.19, "vdW-DF2": -0.72}, "agreement": "The 3 functionals agree on the sign. They span 1.02 eV, or 59% of r²SCAN+rVV10's value.", "log10_of_the_desorption_rate_per_s": {"about": "Only an estimate, which takes the binding energy for the barrier. Its prefactor of 1e16 per second is assumed, and could be off by two or three powers of ten. Each 0.1 eV of error in the energy is about another, and r²SCAN+rVV10 mostly binds too strongly, so the true rate is probably higher, and may lie outside the range. A reaction may come first.", "150 °C": {"r²SCAN+rVV10": -5, "range_over_the_functionals": [-5, 7]}, "300 °C": {"r²SCAN+rVV10": 1, "range_over_the_functionals": [1, 10]}}, "in_r²SCAN+rVV10": {"geometry": {"about": "A bond here is a distance within 0.4 Å of the sum of two covalent radii, or 0.3 Å with H.", "binding": "3 of its N are each bonded to 1 Cu of the surface.", "bonds_to_the_surface": {"adsorbate N (which had bonds to 2 C and 1 Zr) to surface Cu": {"ang": [2.18, 2.21, 2.22], "bond_index_ICOBI": [0.16, 0.15, 0.15]}}, "height_of_its_lowest_N_over_the_outermost_Cu_ang": 2.44, "its_most_changed_bonds_free_and_adsorbed_ang": {"Zr–N": [[2.061, 2.153], [2.061, 2.147], [2.073, 2.145]], "Zr–C": [[2.536, 2.584], [2.585, 2.615], [2.567, 2.593], [2.561, 2.584]], "C–N": [[1.442, 1.463], [1.444, 1.462], [1.445, 1.463], [1.446, 1.463]]}, "largest_move_in_the_slab_but_for_H_ang": {"Cu": 0.35}, "shortest_distance_to_its_periodic_images_ang": 6.24}, "parts_of_the_energy_eV": {"straining_the_slab": 0.64, "straining_the_adsorbate": 1.0, "between_its_periodic_images_without_the_slab": -0.01, "joining_the_two_in_those_shapes": -3.37}, "rVV10's_term_within_the_whole_eV": -1.21, "bader_charges_e": {"net_on_the_adsorbate's_atoms": 0.08, "at_its_closest_bonds_before_and_after": {"adsorbate N (which had bonds to 2 C and 1 Zr)": [-1.24, -1.2], "surface Cu": [-0.03, 0.08]}}, "dipole_of_the_free_adsorbate_debye": 0.41, "work_function_clean_and_covered_eV": [4.94, 3.41], "d_band_centre_of_the_clean_site_from_the_fermi_level_eV": {"Cu": -2.6}, "other_relaxed_structures": [{"binding": "3 of its N are each bonded to 1 Cu of the surface.", "closest_bonds": ["adsorbate N (which had bonds to 2 C and 1 Zr) to surface Cu, 2.23 Å", "adsorbate N (which had bonds to 2 C and 1 Zr) to surface Cu, 2.24 Å"], "energy_from_the_same_zero_eV": -1.71}], "structure": {"about": "In Å, from the slab's nearest atom, with z along the outward normal.", "cell_ang": [[13.081, 0.0, 0.0], [-6.541, 11.329, 0.0], [0.0, 0.0, 30.0]], "adsorbate": ["Zr -0.76 -1.29 2.67", "C -1.51 -0.33 4.96", "C -0.11 -0.18 4.95", "C 0.47 -1.46 4.94", "C -0.57 -2.41 4.99", "C -1.80 -1.72 5.00", "H -2.23 0.47 4.97", "H 0.42 0.76 4.95", "H 1.53 -1.67 4.94", "H -0.46 -3.48 5.05", "H -2.78 -2.16 5.05", "C -0.31 1.79 2.43", "N 0.30 0.50 2.11", "C 1.72 0.57 2.44", "H -0.18 2.04 3.50", "H 0.16 2.60 1.85", "H -1.37 1.81 2.19", "H 1.88 0.81 3.50", "H 2.21 1.37 1.86", "H 2.24 -0.35 2.19", "C -3.66 -2.47 2.45", "N -2.84 -1.30 2.15", "C -3.63 -0.13 2.51", "H -4.01 -2.47 3.49", "H -4.57 -2.48 1.83", "H -3.14 -3.41 2.25", "H -4.54 -0.07 1.91", "H -3.94 -0.17 3.57", "H -3.08 0.80 2.34", "C 1.65 -3.26 2.53", "N 0.24 -3.12 2.15", "C -0.41 -4.40 2.43", "H 2.21 -2.34 2.36", "H 2.14 -4.04 1.92", "H 1.74 -3.56 3.58", "H 0.04 -5.21 1.82", "H -0.27 -4.70 3.48", "H -1.47 -4.38 2.19"], "nearest_atoms_of_the_slab": ["Cu 0.00 0.00 0.00", "Cu 0.00 -2.60 0.01", "Cu -2.26 -1.30 0.01", "Cu -0.02 -5.12 -0.41", "Cu -4.43 -2.57 -0.41", "Cu -0.02 2.52 -0.41", "Cu 2.19 1.24 -0.41", "Cu -4.43 -0.03 -0.40", "Cu 2.18 -3.84 -0.40", "Cu -2.22 -3.83 -0.39", "Cu 2.17 -1.31 -0.39", "Cu -2.22 1.23 -0.39", "Cu -6.58 -1.30 -0.36", "Cu 2.16 3.75 -0.36", "Cu -0.03 -7.61 -0.36", "Cu 2.16 -6.35 -0.35", "Cu -6.58 -3.83 -0.35", "Cu 4.34 2.48 -0.35", "Cu -0.03 5.00 -0.35", "Cu -6.58 1.22 -0.35", "Cu -2.21 -6.34 -0.36", "Cu -2.21 3.74 -0.36", "Cu 4.34 -0.05 -0.36", "Cu 4.34 -5.09 -0.35", "Cu -4.39 -5.09 -0.36", "Cu -4.39 2.48 -0.36", "Cu 4.34 -2.56 -0.36"]}}, "as_the_other_functionals_relaxed_it": {"rev-vdW-DF2": {"lattice_longer_by_percent": 1.3, "bond_from_its_N_to_Cu_ang": 2.23}, "vdW-DF2": {"lattice_longer_by_percent": 5.4, "binding": "No atom of it is within bonding distance of the surface, and it has no ordinary hydrogen bond.", "distance_from_its_H_to_Cu_ang": 2.6}}, "orbital_levels_from_the_vacuum_eV": {"about": "An empty level within 1.2 eV of the vacuum is left out.", "r²SCAN+rVV10": {"free_adsorbate": {"highest_filled": -4.51}}}, "runs_below": "They are those on the slab with its adsorbate, and any that ran out of memory. The references' had like inputs, and are left out with their warnings. The first steps were stopped after six on purpose, which the DFT code can call a failure.", "run_times": ["run in the DFT code that needed more memory, 2 runs: 65 to 191 s each on 8 vCPUs (AMD EPYC).", "relaxations with a learned potential, and not DFT (146 atoms): 24 s on one shared H100.", "search for poses with the learned potential PET-MAD-S 1.6.0 and D3, 2 runs (146 atoms): 2,788 to 3,016 s each on 16 vCPUs (AMD EPYC).", "r²SCAN+rVV10 first steps from several poses in the DFT code, 4 runs (146 atoms): 1,311 to 3,381 s each on 8 vCPUs (AMD EPYC).", "r²SCAN+rVV10 relaxation, 3 runs (146 atoms): 1,787 to 2,254 s each on 8 vCPUs (AMD EPYC).", "r²SCAN+rVV10 single point, 2 runs (146 atoms): 527 to 1,226 s each on 16 vCPUs (AMD EPYC).", "rev-vdW-DF2 relaxation (146 atoms): 2,149 s on 8 vCPUs (AMD EPYC).", "rev-vdW-DF2 single point (146 atoms): 103 s on 32 vCPUs (AMD EPYC).", "vdW-DF2 relaxation (146 atoms): 1,476 s on 16 vCPUs (AMD EPYC).", "vdW-DF2 single point (146 atoms): 126 s on 32 vCPUs (AMD EPYC)."]}